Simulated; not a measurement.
{"formula": "Cu6ZnO8", "space_group": "Fm-3m", "property": "phonon-limited electrical resistivity", "method": {"name": "An attempt at harmonic phonons and their coupling to the electrons by linear response in r²SCAN, without spin–orbit coupling, and then at the Boltzmann equation, whose result our own script scales to the converged plasma energy", "program": "dft", "known_error": "In our tests it gave 0.35 to 1.6 times the measured resistivities of 37 compounds, and typically 0.85 times."}, "notes": ["The remaining notes are on the crystal's structure and ground state.", "Without a U, r²SCAN can turn an insulating oxide or halide with moments into a metal.", "r²SCAN can give a metal moments that are too large, or that the real one lacks, and can choose the wrong order."], "caution": "Some of these results are doubtful; see the notes after them.", "structure": {"cell": {"a": 9.012}, "sites": [["Cu", "24d", 0, 0.25, 0.25], ["Zn", "4a", 0, 0, 0], ["O", "32f", 0.1417, 0.1417, 0.1417]], "relaxed_in": "r²SCAN", "starting_structure": "a calculated one, made by putting other elements into a structure from the Materials Project or the Crystallography Open Database and relaxing it with the learned potential PET-OMat"}, "values": {"resistivity_300K_microohm_cm": null}, "ground_state": {"method": "r²SCAN", "program": "dft", "energy_above_hull_meV_per_atom": 46, "magnetic_order": "ferrimagnetic", "kind_of_order_is_decided_in_this_method": false}, "notes_on_the_results": {"notes": ["No value is given. The ground state has moments, which a run in PBEsol didn't keep, and this calculation is of the crystal without them.", "The run's numbers follow all the same. They may be far off.", "The DFT code relaxed the crystal again in r²SCAN, where its volume is 0.3% smaller. Linear response gave its harmonic phonons and their coupling to the electrons, on a mesh that stands for a supercell 13 Å wide. The electrons' smearing of 0.4 eV, with which the phonons were calculated, can hide a weak charge-density wave. For the sums over the Fermi surface, the phonons and their coupling were interpolated onto a much denser mesh.", "By the Boltzmann equation, phonons give a perfect crystal 60.1 μΩ cm at 300 K.", "Carriers, in r²SCAN: a plasma energy of 2.20 eV, 0.43 states per eV per atom at the Fermi level, and a root mean square speed of 0.23 × 10⁶ m/s.", "Scattering: λ = 0.28, and λ_tr = 0.31 with each collision counted by how much it turns the current. Half of λ_tr comes from phonons under 36.9 meV. The lifetime, by Drude's formula, is 16.8 fs.", "In μΩ cm, the resistivity is 1207 λ_tr over the square of the plasma energy in eV, times 0.80 for how fully 300 K excites the phonons, and times 0.96 for the rest: the current favours the states that scatter least, and the bands change within kT of the Fermi level. With only the temperature and the phonons' excitation changed, as in Ziman's formula, it rises by 0.466% per K at 300 K, and falls to 4.86 μΩ cm at 77 K, where that formula errs high. Half of the resistivity at 77 K comes from phonons under 15.7 meV.", "The mean free path, weighted by the current, is 4.17 nm. A square wire 8 nm wide along an edge of the cubic cell would have 92.2 μΩ cm, if its walls scatter every electron diffusely. Wires in other directions may differ: in our two tests on cubic metals, they gave up to 7% more in NiAl, and about twice as much in ReO₃.", "By Drude's formula, the resistivity is scaled from the plasma energy on the Fermi surface's mesh to the converged one. The mean free path isn't scaled, and its change with the mesh isn't given. With an eighth of the points on the mesh for the Fermi surface, the resistivity comes out 2% lower, and the wire's differs by 1%. The full mesh's density of states is within 3% of the converged one. The phonons' own mesh wasn't refined.", "The remaining notes are on the crystal's structure and ground state.", "The magnetic order is undecided, since the lowest states are too close to rank with confidence.", "In its magnetic order, a distortion strains the crystal by up to 0.7% and shifts atoms by up to 0.03 Å, which is averaged out in the structure that is given."]}, "run_times": {"this_property": ["r²SCAN single point, 2 runs (15 atoms): 13 s (4×4×4 k-mesh) and 28 s (8×8×8 k-mesh) on 4 vCPUs (Intel Xeon).", "r²SCAN relaxation (15 atoms, 6×6×6 k-mesh, 4 steps): 32 s on 4 vCPUs (Intel Xeon).", "r²SCAN DFPT electron–phonon coupling with its ground state, Boltzmann resistivity and Eliashberg equations (15 atoms, 6×6×6 k-mesh, 2×2×2 q-mesh, 14×14×14 fine k- and q-mesh): 8.0 min on 60 vCPUs (AMD EPYC).", "Together these used 8.1 vCPU-hours."]}}